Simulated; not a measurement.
{"formula": "CsKUCl6", "space_group": "P-31c", "property": "relaxed structure and formation energy", "method": {"name": "r²SCAN+U (U = 1 eV on uranium)", "program": "dft", "known_error": "On oxides and halides of Ce and uranium in our tests, it missed measured formation enthalpies by 0.04 eV per atom on average."}, "notes": ["A learned potential took the relaxation's first steps, and DFT finished it. No distortion of lower symmetry was looked for, except any that an order of spins or orbitals brings, so the crystal may be unstable against one.", "The values with spin–orbit coupling rest on a further run, with no atom moved and the spins started along c. All the others leave it out.", "The hull is built from a list of measured and predicted phases of these elements, in the same method. Most of those were relaxed by a learned potential and then loosely by DFT, which in a few left the potential's cell as it was.", "The energies of the metals with a U, and of O₂, F₂ and Cl₂, each have a shift that is fitted to measured formation enthalpies.", "The formation energy is relative to bcc Cs, bcc K, uranium's fitted energy and Cl₂'s fitted energy.", "Our list of phases has no other structure of this formula, so none was compared.", "The moments on uranium are the spins alone, without the orbital moment, which opposes the spin and is usually as large or larger. The real moments on uranium, and their order, may be quite different, or they may vanish.", "Uranium has no stable isotope, so this crystal is radioactive.", "The formation energy isn't corrected for spin–orbit coupling.", "In our tests on UO₂, CeO₂ and CeF₃, the gap in r²SCAN+U was about 1 to 3 eV too narrow (against the measured gaps in Chen and Kaltsoyannis, J. Phys. Chem. C 126, 11426, 2022; Lukens et al., Chemical Science, 2023; and Itoh et al., Journal of Luminescence, 2009).", "With spin–orbit coupling a gap in r²SCAN+U is usually too narrow, so it needn't be nearer the real one than the gap without.", "r²SCAN+U can choose the wrong magnetic order, or give one to a crystal that really has none."], "caution": "Some of these results are doubtful; see the notes after them.", "values": {"formation_energy_eV_per_atom": -2.219, "energy_above_hull_meV_per_atom": 29, "band_gap_eV": 1.93, "gap_is_direct": true, "least_direct_gap_eV": 1.93, "density_g_per_cm3": 2.84, "volume_Å3_per_atom": 40.44, "magnetic_order": "ferromagnetic", "kind_of_order_is_decided_in_this_method": false, "net_moment_μB_per_formula_unit": 2.0, "band_gap_with_spin_orbit_eV": 1.59, "dimensions_of_bonding": 3, "is_polar": false, "nearest_neighbours_Å": {"U–Cl": 2.64, "K–Cl": 3.14, "Cs–Cl": 3.51}, "neighbours": {"Cs": "6 Cl at 3.51 Å [CsCl₆ octahedron]", "K": "6 Cl at 3.14 Å [KCl₆ octahedron, angles 71 to 98°]", "U": "6 Cl at 2.64 Å [UCl₆ octahedron, angles 87 to 93°]", "Cl": "1 U at 2.64 Å, 1 K at 3.14 Å and 1 Cs at 3.51 Å"}, "lowest_mixture_of_other_formulas": [{"formula": "Cs2UCl6", "space_group": "P-3m1", "share_of_atoms": 0.5, "formation_energy_eV_per_atom": -2.285, "structure_is_from": "the Materials Project"}, {"formula": "K2UCl6", "space_group": "P2_1/c", "share_of_atoms": 0.5, "formation_energy_eV_per_atom": -2.212, "structure_is_from": "Alexandria"}], "energy_above_that_mixture_meV_per_atom": 29}, "structure": {"cell": {"a": 7.737, "c": 14.043}, "sites": [["Cs", "2b", 0, 0, 0], ["K", "2c", "1/3", "2/3", 0.25], ["U", "2d", "2/3", "1/3", 0.25], ["Cl", "12i", 0.048, 0.3961, 0.641]], "relaxed_in": "r²SCAN+U (U = 1 eV on uranium)", "before_relaxation": {"source": "a calculated one from the Alexandria database", "space_group": "P-31c", "cell": {"a": 7.816, "c": 14.173}, "sites": [["Cs", "2b", 0, 0, 0], ["K", "2c", "1/3", "2/3", 0.25], ["U", "2d", "2/3", "1/3", 0.25], ["Cl", "12i", 0.052, 0.397, 0.6426]]}}, "notes_on_the_results": {"notes": ["The magnetic order is undecided, since the lowest states are too close to rank with confidence. The spins lie 7.7 Å or more apart and hardly couple, so they would be paramagnetic at all but the lowest temperatures.", "Occupations of the f shells' natural orbitals, out of 1 for each spin, with U = 1 eV on uranium: U, majority 1.00 × 2, 0.14 × 2, 0.07, 0.04 × 2 and minority 0.09 × 3, 0.04 × 2, 0.03, 0.00. These 5f orbitals are found without spin–orbit coupling, which would mix them, so the real states are combinations of them.", "The electrons with a U may settle in several states, and this is the lowest that a search found in this cell.", "The band gap is direct, at M. Both edges of the gap belong to the majority spin."]}, "run_times": {"relaxation_and_ground_state": ["The learned potential PET-OMat, first guess at the structure, which DFT may not use (18 atoms): 8 s on 4 vCPUs (AMD EPYC).", "r²SCAN+U single point, 8 runs (18 atoms): from 26 s (18 k-points, light settings) to 89 s (18 k-points, spin-polarised) on 4 vCPUs (Intel Xeon), summing to 7.6 min.", "r²SCAN+U single point, 4 runs (36 atoms, spin-polarised, light settings): from 25 s (9 k-points) to 87 s (16 k-points) on 16 vCPUs, summing to 3.8 min.", "r²SCAN+U search for the lowest filling of the orbitals, 2 runs (18 atoms, 4 k-points, spin-polarised, light settings): 23 to 25 s each on 4 vCPUs (Intel Xeon).", "r²SCAN+U relaxation, 3 runs (18 atoms, spin-polarised): from 88 s (75 k-points, 2 steps) to 4.5 min (18 k-points, 10 steps) on 16 vCPUs (Intel Xeon), summing to 8.2 min.", "r²SCAN+U single point with band energies, 4 runs (18 atoms, spin-polarised): from 32 s (12 k-points, bands at 11 k-points) to 79 s (75 k-points, bands at 30 k-points) on 16 vCPUs, summing to 3.4 min.", "r²SCAN+U+SOC single point with band energies, 2 runs (18 atoms, 12 k-points): 4.2 min (bands at 11 k-points) and 20 min (with a search for the band edges over many further k-points) on 16 vCPUs (Intel Xeon).", "Together these used 11 vCPU-hours."]}}